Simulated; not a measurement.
{"fragment": "SiN(CH3)2", "formula": "SiC2H6N", "face": "ZrSi₂(021)", "about": "Part of a network of reactions for the thermal atomic layer deposition of ZrSi2 on itself. The slab was cut from the crystal at rev-vdW-DF2's lattice (a = 3.698, b = 14.789, c = 3.674 Å), and is 8.9 Å thick, with its lowest 56% of atoms held and Si outermost. In rev-vdW-DF2 it had the lowest surface energy, by only 2.8%, of 36 endings of 9 low-index faces that aren't polar, each in its smallest cell, at chemical potentials midway between those of the film's equilibria with its two neighbouring solids. In rev-vdW-DF2's tests of this slab with Cl, CO and an adatom, a finer k-mesh than the energies' moved an energy of adsorption by up to 0.02 eV (1.3%), a wider cell (where the site was the same) by 0.03 eV (2.3%), and more held layers by 0.10 eV (7.1%), where the percentages are of those energies' mean size. By rev-vdW-DF2's static energies this ending would take up more Si even at the film's Si-poor limit, so a lone fragment here binds to a face that would probably be partly covered.", "method": "Plane-wave PAW DFT. rev-vdW-DF2 made the structures and vibrations, from starts that learned potentials proposed, and r²SCAN+rVV10, optB88-vdW and RPBE are single points on those structures. optB88-vdW is close kin to rev-vdW-DF2, so their agreement shows little, and RPBE has no dispersion, so it binds large fragments too weakly. A star marks what is adsorbed. Each fragment is alone in its cell on a clean face, where a film that grows is crowded and rough. Energies are electronic, with no zero-point energy unless they say so. The slab is Zr18Si36, with its lowest 30 atoms held, in a cell of 0.92 nm² by 27.5 Å, with a dipole correction. Its k-mesh is 2×2 shifted for structures and 3×3 for energies, which are extrapolated from a Gaussian smearing of 0.2 eV. Each energy had a search for lower electronic states. rev-vdW-DF2's also tested for a magnet, and the other methods have spin only where it found one. Free molecules and solids were relaxed in rev-vdW-DF2 too, in cells and meshes of their own, and each method has one cutoff for them and the slab. Atoms count as bonded within 1.22 times the sum of their covalent radii plus 0.1 Å, and hollows of different stacking aren't told apart. Wavenumbers are with the slab held still, so by the reduced mass the stretch of a bond to one of its atoms is too low, by up to about half where that atom is much the lighter.", "search": "The learned potential PET-MAD relaxed 112 starts, which were made by docking it at random sites. It then tried 64 changes to the lowest. Another learned potential relaxed 144 more starts. DFT relaxed 5 of the proposed structures.", "known_errors": ["Against 9 binding energies of H, O and small molecules on Ru, Rh and Ir, derived from measurements, the mean absolute error was 0.33 eV (29% of the mean size) in rev-vdW-DF2, 0.49 (43%) in r²SCAN+rVV10, 0.33 (29%) in optB88-vdW and 0.29 (25%) in RPBE. In rev-vdW-DF2, all of them were too strong. RPBE's error is mostly that of NH₃ and two alkanes, which it binds too weakly or not at all. In rev-vdW-DF2, 7 differences between them of over 0.2 eV (0.61 on average) were 25% off, and 100% had the right sign. So rev-vdW-DF2 missed our pass mark (0.2 eV and 25%, with differences under 50% off and 85% right in sign). Trends between faces are barely tested. No measured case had a halogen, a precursor or a large ligand, or was on Mo or a compound.", "A random 75 early fragments were searched again, about three times as hard and from another seed. In rev-vdW-DF2 that found a state over 0.1 eV lower (3% of a mean formation energy) in 6 of them, by at most 0.8 eV. The larger ones among them had had about 50 to 65 starts on PET-MAD, where later ones have 112."], "formation_energy_eV": {"reaction": "2 CH4(g) + NH3(g) + SiH4(g) → SiN(CH3)2* + 4.5 H2(g)", "rev-vdW-DF2": 0.41, "r²SCAN+rVV10": 0.6, "optB88-vdW": 0.5, "RPBE": 1.42, "range": "1.01 eV, 138% of their mean size (0.19 eV without RPBE)", "signs": "agree"}, "in_rev-vdW-DF2": {"bonded": "Si to 3 Si and 2 Zr", "bonds_to_the_slab_Å": {"Si10–Si(s)": [2.42, 2.42, 2.75], "Si10–Zr(s)": [2.96, 2.96]}, "own_bonds_Å": {"C1–N5": 1.45, "N5–C6": 1.45, "N5–Si10": 1.72}, "bader_charge_e": -0.09, "bader_charges_e": {"C1": 0.35, "N5": -1.44, "C6": 0.35, "Si10": 0.62}, "work_function_eV": {"clean": 4.95, "with_it": 4.11}, "d_band_centre_of_the_bonded_atoms_when_clean_eV": 1.31, "largest_move_of_a_slab_atom_Å": 0.17, "wavenumbers_cm-1": "35 42 62 114 149 183 201 207 270 356 372 659 967 1050 1073 1119 1158 1263 1393 1417 1419 1430 1442 1464 2881 2885 2927 2935 2998 2999", "poses_and_their_eV_above_it_on_the_structures_mesh": [["Si to 3 Si and 2 Zr", 0.0], ["Si to 2 Si and 2 Zr", 0.13]], "structure_Å": "C1 0.00 0.00 3.11; H2 0.65 0.62 2.48; H3 -0.83 0.63 3.49; H4 0.59 -0.35 3.98; N5 -0.51 -1.13 2.35; C6 -1.37 -2.02 3.11; H7 -1.70 -2.87 2.49; H8 -2.27 -1.50 3.48; H9 -0.83 -2.43 3.98; Si10 -0.38 -1.22 0.64; Si(s) -0.08 -1.42 -2.10; Zr(s) -2.69 -1.82 -1.11; Zr(s) -0.69 1.16 -1.11; Si(s) 1.58 -0.36 -0.49; Si(s) -0.43 -3.36 -0.49"}, "run_times": ["a search for a fragment's poses with the learned potential PET-MAD (64 atoms): 811 s on 16 vCPUs (Intel Xeon).", "relaxations with a learned potential, and not DFT (64 atoms): 31 s on one shared H100.", "rev-vdW-DF2 relaxation of a slab, 6 runs (54 to 64 atoms): 18 to 166 s each on 16 vCPUs (AMD EPYC, Intel Xeon).", "rev-vdW-DF2 single point on a slab, with a search for lower electronic states, 3 runs (54 to 64 atoms): 10 to 402 s each on 16 vCPUs (AMD EPYC, Intel Xeon).", "r²SCAN+rVV10 single point on a slab, with a search for lower electronic states, 2 runs (54 to 64 atoms): 170 to 227 s each on 16 vCPUs (Intel Xeon).", "optB88-vdW single point on a slab, with a search for lower electronic states, 2 runs (54 to 64 atoms): 36 to 75 s each on 16 vCPUs (AMD EPYC, Intel Xeon).", "RPBE single point on a slab, with a search for lower electronic states, 2 runs (54 to 64 atoms): 24 to 42 s each on 16 vCPUs (Intel Xeon).", "rev-vdW-DF2 force constants of an adsorbate by finite differences in the DFT code, 2 runs (64 atoms): 328 to 555 s each on 16 vCPUs (AMD EPYC)."]}